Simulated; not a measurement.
{"formula": "Th2TlH4", "space_group": "I4/mcm", "property": "electric field gradients and quadrupole couplings", "method": {"name": "r²SCAN", "program": "dft", "known_error": "In our tests on 74 crystals, 83 quadrupole couplings of various elements lay typically 10% from the measured ones, and within 25% four times in five, though small ones can be far off."}, "notes": ["The gradients are for atoms at rest. Vzz is the tensor's principal value of largest size. A coupling is the size of eQVzz/h, for the isotope's tabulated quadrupole moment Q (Stone, IAEA, INDC(NDS)-0833, 2021).", "Spin–orbit coupling is left out, which can move the gradients at and beside Th and Tl. In our tests it moved some heavy elements' by next to nothing, and Bi's in Bi₂Se₃ by over half.", "We haven't compared a gradient at Th and Tl with measurement, so the known error doesn't cover it.", "Our tests had no ²H."], "caution": "Some of these results are doubtful; see the notes after them.", "structure": {"cell": {"a": 7.775, "c": 6.603}, "sites": [["Th", "8h", 0.16, 0.66, 0], ["Tl", "4a", 0, 0, 0.25], ["H", "16l", 0.1278, 0.6278, 0.3497]], "relaxed_in": "r²SCAN", "starting_structure": "a calculated one, made by putting other elements into a structure from the Materials Project or the Crystallography Open Database and relaxing it with the learned potential PET-OMat"}, "values": {"sites": {"Th": {"Vzz_1e21_V_per_m2": -14.2, "asymmetry": 0.39, "isotope": "229Th", "quadrupole_coupling_size_MHz": 1066, "highest_NQR_line_MHz": 311}, "Tl": {"Vzz_1e21_V_per_m2": 34.8, "asymmetry": 0.0}, "H": {"Vzz_1e21_V_per_m2": 0.27, "asymmetry": 0.17, "Vzz_axis": "at 21° to the line to its nearest atom, an H", "isotope": "2H", "quadrupole_coupling_size_MHz": 0.019, "highest_NQR_line_MHz": 0.015}}}, "ground_state": {"method": "r²SCAN", "program": "dft", "energy_above_hull_meV_per_atom": 0, "magnetic_order": "none"}, "notes_on_the_results": {"notes": ["At Th and Tl, a coarser mesh of k-points may change the gradient by up to a quarter, or by 0.04 × 10²¹ V/m² where it is small."]}, "run_times": {"this_property": ["r²SCAN single point with electric field gradients (14 atoms, 10×10×10 k-mesh): 12 s on 16 vCPUs (Intel Xeon).", "r²SCAN single point with electric field gradients (14 atoms, 8×8×8 k-mesh): 27 s on 4 vCPUs (Intel Xeon).", "Together these used 5.0 vCPU-minutes."]}}